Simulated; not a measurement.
{"series": "A molecule breaks one of a surface atom's bonds (the etchant: HF; the surface: β-Si₃N₄(10-10) with 4.5 NH₂ and 4.5 NH per nm²; the site: 1; the bond: to *N (a back bond); the atom's end groups: F₂; the atom's bonds to the solid: 2; the earlier steps: 1 × HF)", "what_changes": "the proton's relay", "about": "These values are gathered from the members' own records, and the series may have further members that aren't given here. A pair of members is compared in the methods that have both. The methods disagree on it if two put it in opposite orders, each by more than any stated margin, and it's otherwise too close to tell if one is within that margin. Signs are counted likewise. A percentage is null where the mean size is within the margin. Agreement between methods doesn't show that they're right.", "quantities": [{"quantity": "the barrier from the lowest earlier minimum on the surface to the saddle, in eV"}, {"quantity": "the largest rise on the whole way from the reactants to the products, any desorption included, in eV"}, {"quantity": "the saddle's energy from the gas, in eV"}, {"quantity": "the adsorption energy, in eV", "methods_and_checks": [{"for": ["HF", "a group of the surface", "none"], "about": "Plane-wave PAW DFT on slabs in VASP 6.6.1, with no zero-point terms. A learned potential proposed the structures, r²SCAN+rVV10 converged them, and any other method is a single point on those. Where 17 saddles from the same search were set against experiments, mostly for small molecules on silicon and metals, r²SCAN+rVV10's energy from the gas was off by 0.38 eV on average (70% of their mean size), and too low in 16. Against seven measured activation energies of eliminations from silanes, halodisilanes and germanes in the gas, r²SCAN+rVV10 with zero-point terms was off by 0.18 eV on average (8%), and missed our mark on the changes between like reactions (0.28 eV off, or about 100% of their mean size). On those molecules ωB97M-V (7%) and CCSD(T) (5%) met our marks. The highest step of one atom's removal didn't predict the measured activation energies of eight whole etches of Si and SiO₂, and missed our mark. Three of those, all by halogens or their atoms, had a stage for which no path to a stable product was found, and the other five were off by 0.8 eV on average (about 80%). These checks, and any counts of repeated searches, are from calculations in our DFT code, another code. The quickest 26 of 28 steps that were searched afresh in both codes had the same sort of outcome, though in one a search found only a part of the path. Their r²SCAN+rVV10 barriers and other energies differed by a mean 0.018 eV (under 2%), and by at most 0.05 eV but for two reaction energies (0.13 and 0.28 eV), whose searches probably found different products. The other 2 weren't compared. RPBE has no dispersion term, so can put a state that dispersion binds, as it does a large adsorbed molecule, far too high. The methods' agreement is therefore also counted without it. A value “on a cluster” is a hybrid's on the slab, corrected to the named method on a cluster that is cut from it, and so isn't independent of that hybrid's."}, {"for": ["H₂O"], "about": "Plane-wave PAW DFT on slabs in VASP 6.6.1, with no zero-point terms. A learned potential proposed the structures, r²SCAN+rVV10 converged them, and any other method is a single point on those. Where 17 saddles from the same search were set against experiments, mostly for small molecules on silicon and metals, r²SCAN+rVV10's energy from the gas was off by 0.38 eV on average (70% of their mean size), and too low in 16. Against seven measured activation energies of eliminations from silanes, halodisilanes and germanes in the gas, r²SCAN+rVV10 with zero-point terms was off by 0.18 eV on average (8%), and missed our mark on the changes between like reactions (0.28 eV off, or about 100% of their mean size). On those molecules ωB97M-V (7%) and CCSD(T) (5%) met our marks. The highest step of one atom's removal didn't predict the measured activation energies of eight whole etches of Si and SiO₂, and missed our mark. Three of those, all by halogens or their atoms, had a stage for which no path to a stable product was found, and the other five were off by 0.8 eV on average (about 80%). These checks, and any counts of repeated searches, are from calculations in our DFT code, another code. The quickest 26 of 28 steps that were searched afresh in both codes had the same sort of outcome, though in one a search found only a part of the path. Their r²SCAN+rVV10 barriers and other energies differed by a mean 0.018 eV (under 2%), and by at most 0.05 eV but for two reaction energies (0.13 and 0.28 eV), whose searches probably found different products. The other 2 weren't compared. RPBE has no dispersion term, so can put a state that dispersion binds, as it does a large adsorbed molecule, far too high. The methods' agreement is therefore also counted without it."}], "agreement": {"margin": 0.03, "all methods but RPBE and ωB97M-V on a cluster": {"on_each_pair's_order": {"agree": 5, "disagree": 0, "too_close_to_tell": 1}}, "all methods": {"on_each_pair's_order": {"agree": 5, "disagree": 0, "too_close_to_tell": 1}}, "HSE06-D3(BJ) against r²SCAN+rVV10": {"on_each_pair's_order": {"agree": 5, "disagree": 0, "too_close_to_tell": 1}, "mean_difference": 0.1, "mean_absolute_difference_as_percent_of_the_mean_size": 7.5}, "rev-vdW-DF2 against r²SCAN+rVV10": {"on_each_pair's_order": {"agree": 5, "disagree": 0, "too_close_to_tell": 1}, "mean_difference": 0.065, "mean_absolute_difference_as_percent_of_the_mean_size": 4.9}, "RPBE against r²SCAN+rVV10": {"on_each_pair's_order": {"agree": 5, "disagree": 0, "too_close_to_tell": 1}, "mean_difference": 0.607, "mean_absolute_difference_as_percent_of_the_mean_size": 45.6}, "ωB97M-V on a cluster against r²SCAN+rVV10": {"on_each_pair's_order": {"agree": 2, "disagree": 0, "too_close_to_tell": 1}, "mean_difference": 0.153, "mean_absolute_difference_as_percent_of_the_mean_size": 12.2}}}, {"quantity": "the reaction energy, in eV", "methods_and_checks": [{"for": ["HF", "a group of the surface", "none"], "about": "Plane-wave PAW DFT on slabs in VASP 6.6.1, with no zero-point terms. A learned potential proposed the structures, r²SCAN+rVV10 converged them, and any other method is a single point on those. Where 17 saddles from the same search were set against experiments, mostly for small molecules on silicon and metals, r²SCAN+rVV10's energy from the gas was off by 0.38 eV on average (70% of their mean size), and too low in 16. Against seven measured activation energies of eliminations from silanes, halodisilanes and germanes in the gas, r²SCAN+rVV10 with zero-point terms was off by 0.18 eV on average (8%), and missed our mark on the changes between like reactions (0.28 eV off, or about 100% of their mean size). On those molecules ωB97M-V (7%) and CCSD(T) (5%) met our marks. The highest step of one atom's removal didn't predict the measured activation energies of eight whole etches of Si and SiO₂, and missed our mark. Three of those, all by halogens or their atoms, had a stage for which no path to a stable product was found, and the other five were off by 0.8 eV on average (about 80%). These checks, and any counts of repeated searches, are from calculations in our DFT code, another code. The quickest 26 of 28 steps that were searched afresh in both codes had the same sort of outcome, though in one a search found only a part of the path. Their r²SCAN+rVV10 barriers and other energies differed by a mean 0.018 eV (under 2%), and by at most 0.05 eV but for two reaction energies (0.13 and 0.28 eV), whose searches probably found different products. The other 2 weren't compared. RPBE has no dispersion term, so can put a state that dispersion binds, as it does a large adsorbed molecule, far too high. The methods' agreement is therefore also counted without it. A value “on a cluster” is a hybrid's on the slab, corrected to the named method on a cluster that is cut from it, and so isn't independent of that hybrid's. A relay comes back unchanged, so it can't change this energy. Any differences here only show which forms of the surface and the product each case's search found."}, {"for": ["H₂O"], "about": "Plane-wave PAW DFT on slabs in VASP 6.6.1, with no zero-point terms. A learned potential proposed the structures, r²SCAN+rVV10 converged them, and any other method is a single point on those. Where 17 saddles from the same search were set against experiments, mostly for small molecules on silicon and metals, r²SCAN+rVV10's energy from the gas was off by 0.38 eV on average (70% of their mean size), and too low in 16. Against seven measured activation energies of eliminations from silanes, halodisilanes and germanes in the gas, r²SCAN+rVV10 with zero-point terms was off by 0.18 eV on average (8%), and missed our mark on the changes between like reactions (0.28 eV off, or about 100% of their mean size). On those molecules ωB97M-V (7%) and CCSD(T) (5%) met our marks. The highest step of one atom's removal didn't predict the measured activation energies of eight whole etches of Si and SiO₂, and missed our mark. Three of those, all by halogens or their atoms, had a stage for which no path to a stable product was found, and the other five were off by 0.8 eV on average (about 80%). These checks, and any counts of repeated searches, are from calculations in our DFT code, another code. The quickest 26 of 28 steps that were searched afresh in both codes had the same sort of outcome, though in one a search found only a part of the path. Their r²SCAN+rVV10 barriers and other energies differed by a mean 0.018 eV (under 2%), and by at most 0.05 eV but for two reaction energies (0.13 and 0.28 eV), whose searches probably found different products. The other 2 weren't compared. RPBE has no dispersion term, so can put a state that dispersion binds, as it does a large adsorbed molecule, far too high. The methods' agreement is therefore also counted without it. A relay comes back unchanged, so it can't change this energy. Any differences here only show which forms of the surface and the product each case's search found."}], "agreement": {"margin": 0.03, "all methods but RPBE": {"on_each_pair's_order": {"agree": 0, "disagree": 0, "too_close_to_tell": 6}}, "all methods": {"on_each_pair's_order": {"agree": 0, "disagree": 0, "too_close_to_tell": 6}}, "HSE06-D3(BJ) against r²SCAN+rVV10": {"on_each_pair's_order": {"agree": 0, "disagree": 0, "too_close_to_tell": 6}, "mean_difference": 0.0875, "mean_absolute_difference_as_percent_of_the_mean_size": 6.9}, "rev-vdW-DF2 against r²SCAN+rVV10": {"on_each_pair's_order": {"agree": 0, "disagree": 0, "too_close_to_tell": 6}, "mean_difference": 0.2, "mean_absolute_difference_as_percent_of_the_mean_size": 15.9}, "RPBE against r²SCAN+rVV10": {"on_each_pair's_order": {"agree": 0, "disagree": 0, "too_close_to_tell": 6}, "mean_difference": 0.47, "mean_absolute_difference_as_percent_of_the_mean_size": 37.3}}}]}